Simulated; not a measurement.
{"material": "amorphous SiO₂/largely crystalline HfO₂ with an oxide layer of 50% Ca and 50% Sr", "family": "dipole layers between amorphous silica and largely crystalline hafnia", "design": {"dopant": "Sr", "codopant": "Ca", "share": 50}, "added_cations_1e14_per_cm2": {"Ca": 3.63, "Sr": 3.63}, "method": "Learned potentials made this structure. NEP89 quenched the two films, and PET-MAD relaxed them, and then, with every mass set to 25 u, melted the middle of the stack at 5000 K, held it at 3200 K for 4.5 ps, cooled it to 1400 K in 9 ps and then to 100 K, and relaxed it. r²SCAN at 500 eV (PAW, Γ point, dipole correction) then relaxed it for up to 12 steps, towards 0.12 eV/Å. Atoms tagged 0 stayed where the potentials put them, and those tagged 2 moved as one body. The undoped stacks' and crystalline oxides' values were calculated beforehand in the DFT code, with the same PAW files. A threshold shift is the vacuum step of a blank, which is the same stack with a layer of HfO₂, less this stack's.", "check_against_measurements": "This method missed its check: for six elements, differences between mean shifts were 0.32 V off, where 0.25 was allowed and predicting no change gives 0.44. That supports a large change's direction, and not its size. The other quantities are unchecked. No measured shift was compared for Ca. Measured with Sr alone, in other stacks: the most negative of five caps of unknown dose (Kirsch et al., Applied Physics Letters, 2008), whose shifts were 0.25 to 0.6 V in size (Sivasubramani et al., VLSI Symposium 2007).", "limits": "There is no silicon channel, gate metal or fixed charge, and the layer was put at the interface by hand. The potentials have no explicit long-range electrostatics. PET-MAD's energies favour large dipoles more than r²SCAN's do, so it probably exaggerates differences between layers. The slab's free faces can set its gap. The melt's height is fixed by an assumed volume for each oxide, which the added thickness mostly repeats.", "note": "This is one small glass. Its step scatters from glass to glass by 0.6 to 1.2 V, depending on the layer, so only the mean of many is a prediction. A state's shares are as the DFT code divides it among the atoms, and another division would give other shares.", "zero_of_the_shifts": "The blank only adds HfO₂ to HfO₂, which should shift nothing, yet its vacuum step lies 0.26 ± 0.05 V from that of the stack with no layer, for an unknown cause. So the zero of these shifts is unsure by about that much, and those from the blank were mostly more negative than the measured ones.", "threshold_shift_of_all_cells_V": {"mean": -1.178, "standard_error": 0.075, "cells": 127, "mean_from_the_stack_with_no_layer": -0.917}, "r2SCAN": {"vacuum_step_hafnia_less_silica_eV": 0.578, "slab_gap_eV": 3.563, "highest_filled_state_shares": {"O": 0.96, "Si": 0.0, "Hf": 0.04, "Sr": 0.0, "Ca": 0.0}, "lowest_empty_state_shares": {"O": 0.69, "Si": 0.21, "Hf": 0.01, "Sr": 0.04, "Ca": 0.04}, "threshold_shift_V": -1.125, "largest_force_left_eV_per_angstrom": 0.116, "dopants": {"Ca": {"effective_coordination_number": 4.78, "oxygen_bond_angstrom": 2.341, "share_of_its_oxygens_on_Si": 0.78, "share_of_its_oxygens_on_Hf": 0.44}, "Sr": {"effective_coordination_number": 6.04, "oxygen_bond_angstrom": 2.561, "share_of_its_oxygens_on_Si": 0.58, "share_of_its_oxygens_on_Hf": 0.54}}, "Si_O_Si_bridges": 41, "oxygens_on_one_Si": 14, "O_O_bonds": 0}, "structure_from_the_learned_potentials": {"cell_angstrom": [10.5, 10.5, 29.0], "elements": "O O Si Si O O O O O Si O O O Si Si Si O O Si O Si O O Si O Si O Si O O O O O O O Si Si O Si O Si Si Si O O O Si Si O Si O O O O Si O O Si O O O O O O Si O O O O O Si O Hf O O O O Hf Hf Hf O O O O O Hf O Hf O Hf O O O O Hf Hf O O Hf O O O Hf Hf Hf O O O O Hf O O Hf O O Hf Hf O O O O O O O O Hf O Hf O O O O Hf O O O Hf Hf O Hf O O Hf O Sr O Sr Ca O O Sr Ca O Ca O O O Sr O Ca", "tags": "0101110001010011111010110011101101100000001000010100000110111011010100112212122211112121211122221212111212221122211211221221111211121221222112121111111111111111", "positions_angstrom": [[4.548, 9.423, 6.396], [9.846, 3.458, 9.513], [1.286, 8.733, 9.005], [0.38, 2.23, 9.941], [3.605, 0.26, 10.476], [6.217, 3.784, 16.313], [8.358, 1.677, 8.566], [8.595, 7.397, 7.86], [8.01, 4.345, 7.672], [4.609, 5.845, 10.301], [7.079, 8.586, 5.907], [10.231, 1.061, 10.87], [4.397, 6.359, 8.783], [4.321, 5.8, 7.287], [4.493, 8.077, 12.405], [5.918, 2.553, 15.292], [7.969, 5.114, 13.824], [2.592, 3.817, 12.968], [8.577, 3.634, 14.117], [0.946, 1.65, 8.548], [9.315, 7.534, 9.354], [2.76, 8.645, 8.318], [5.938, 1.303, 9.8], [3.414, 10.19, 12.018], [8.089, 6.135, 5.68], [7.242, 4.876, 6.327], [5.807, 4.892, 10.642], [4.334, 1.57, 9.854], [2.957, 8.568, 12.12], [6.336, 0.711, 5.424], [6.528, 9.032, 18.09], [4.992, 7.257, 11.094], [6.229, 2.314, 7.464], [5.119, 7.282, 13.649], [3.296, 5.267, 15.086], [0.662, 1.818, 6.938], [0.393, 9.435, 6.33], [3.767, 2.085, 8.398], [6.037, 2.273, 5.866], [2.039, 2.406, 6.362], [8.977, 3.139, 8.135], [6.831, 1.205, 8.464], [10.208, 9.893, 11.004], [0.237, 0.528, 6.032], [6.647, 10.227, 7.843], [4.456, 2.57, 5.725], [3.451, 2.866, 6.981], [9.813, 9.33, 14.221], [1.895, 8.942, 5.889], [3.073, 3.753, 14.595], [9.952, 2.892, 6.853], [6.951, 3.549, 5.355], [3.434, 4.455, 7.263], [9.718, 8.455, 5.737], [8.378, 7.651, 6.272], [1.457, 3.087, 10.842], [9.597, 3.299, 12.914], [3.227, 8.516, 6.744], [9.159, 9.058, 10.055], [1.888, 2.88, 15.237], [10.051, 9.533, 12.543], [3.613, 6.975, 6.416], [4.084, 2.718, 10.965], [9.338, 3.498, 15.586], [6.135, 9.835, 6.346], [8.798, 6.491, 10.466], [0.512, 7.299, 9.182], [0.088, 0.181, 14.839], [0.296, 9.447, 7.944], [5.799, 5.492, 6.72], [2.919, 3.697, 11.399], [1.187, 9.524, 10.401], [1.51, 0.214, 22.116], [5.345, 8.969, 21.636], [7.263, 1.982, 18.1], [0.142, 0.218, 23.588], [9.457, 7.41, 19.33], [9.347, 1.964, 23.216], [1.51, 7.214, 22.114], [9.347, 8.963, 23.218], [1.622, 7.196, 19.921], [1.545, 5.061, 17.827], [9.664, 3.848, 19.383], [7.043, 5.564, 18.214], [5.39, 7.217, 23.595], [6.014, 3.749, 18.34], [8.202, 0.214, 23.644], [2.751, 5.573, 19.346], [2.622, 1.964, 21.832], [8.624, 5.659, 19.492], [1.824, 1.71, 17.971], [5.863, 1.041, 15.997], [0.143, 7.217, 23.589], [8.202, 3.715, 23.643], [4.094, 8.963, 23.22], [6.759, 7.215, 22.121], [4.179, 7.336, 19.906], [0.095, 5.47, 21.631], [0.362, 0.237, 18.505], [7.87, 1.965, 21.832], [3.87, 9.004, 15.313], [6.931, 0.299, 19.974], [5.836, 0.447, 18.302], [1.51, 3.715, 22.115], [2.84, 8.76, 19.358], [8.201, 7.214, 23.645], [5.39, 0.216, 23.593], [7.871, 5.466, 21.832], [4.483, 2.857, 14.585], [2.983, 1.821, 19.528], [7.873, 8.964, 21.832], [5.391, 3.716, 23.595], [4.094, 5.464, 23.221], [3.402, 7.361, 17.612], [9.41, 5.46, 17.453], [4.095, 1.963, 23.222], [5.579, 7.061, 18.504], [7.037, 7.273, 20.0], [0.096, 8.969, 21.632], [5.344, 5.469, 21.637], [2.331, 3.682, 20.029], [0.142, 3.716, 23.587], [2.95, 3.715, 23.643], [9.817, 1.886, 17.915], [8.213, 9.537, 14.497], [8.564, 2.084, 19.67], [4.662, 2.266, 18.515], [6.759, 0.214, 22.121], [1.76, 0.143, 20.05], [7.145, 3.679, 20.034], [7.265, 2.547, 14.302], [2.95, 0.214, 23.643], [4.014, 7.106, 15.676], [0.095, 1.969, 21.63], [2.623, 8.965, 21.828], [9.327, 9.571, 17.729], [9.346, 5.464, 23.217], [6.758, 3.715, 22.121], [5.344, 1.97, 21.637], [0.032, 3.822, 17.431], [5.821, 7.017, 16.382], [2.949, 7.214, 23.642], [8.26, 9.037, 19.415], [2.622, 5.465, 21.83], [8.564, 0.947, 16.044], [4.099, 10.385, 19.068], [0.344, 7.444, 17.142], [5.994, 9.476, 14.654], [4.568, 5.111, 18.587], [10.395, 7.957, 14.787], [10.467, 5.21, 11.587], [7.641, 5.707, 16.008], [1.654, 9.37, 17.779], [6.997, 6.088, 11.989], [9.422, 0.237, 19.969], [3.13, 5.2, 10.805], [5.001, 9.687, 12.487], [2.499, 0.382, 15.722], [2.633, 0.649, 12.989], [0.774, 1.849, 13.394]]}, "structure_after_r2SCAN": {"cell_angstrom": [10.5, 10.5, 29.0], "elements": "O O Si Si O O O O O Si O O O Si Si Si O O Si O Si O O Si O Si O Si O O O O O O O Si Si O Si O Si Si Si O O O Si Si O Si O O O O Si O O Si O O O O O O Si O O O O O Si O Hf O O O O Hf Hf Hf O O O O O Hf O Hf O Hf O O O O Hf Hf O O Hf O O O Hf Hf Hf O O O O Hf O O Hf O O Hf Hf O O O O O O O O Hf O Hf O O O O Hf O O O Hf Hf O Hf O O Hf O Sr O Sr Ca O O Sr Ca O Ca O O O Sr O Ca", "tags": "0101110001010011111010110011101101100000001000010100000110111011010100112212122211112121211122221212111212221122211211221221111211121221222112121111111111111111", "positions_angstrom": [[4.548, 9.423, 6.396], [9.864, 3.479, 9.482], [1.286, 8.733, 9.005], [0.412, 2.278, 9.944], [3.514, 0.464, 10.52], [6.461, 4.291, 15.95], [8.358, 1.677, 8.566], [8.595, 7.397, 7.86], [8.01, 4.345, 7.672], [4.552, 6.05, 10.35], [7.079, 8.586, 5.907], [10.293, 1.094, 10.871], [4.397, 6.359, 8.783], [4.321, 5.8, 7.287], [4.608, 8.395, 12.31], [6.137, 3.006, 15.043], [8.417, 5.493, 13.561], [2.642, 3.977, 12.891], [8.805, 3.93, 13.826], [0.946, 1.65, 8.548], [9.314, 7.605, 9.332], [2.76, 8.645, 8.318], [5.932, 1.324, 9.794], [3.492, 10.479, 12.097], [8.089, 6.135, 5.68], [7.242, 4.876, 6.327], [5.731, 5.15, 10.846], [4.346, 1.676, 9.862], [3.037, 8.879, 12.286], [6.336, 0.711, 5.424], [7.081, 9.654, 17.726], [4.822, 7.566, 10.935], [6.229, 2.314, 7.464], [5.462, 7.593, 13.406], [3.569, 5.731, 14.704], [0.662, 1.818, 6.938], [0.393, 9.435, 6.33], [3.767, 2.085, 8.398], [6.037, 2.273, 5.866], [2.039, 2.406, 6.362], [8.977, 3.139, 8.135], [6.831, 1.205, 8.464], [10.263, 9.938, 10.971], [0.237, 0.528, 6.032], [6.647, 10.227, 7.843], [4.456, 2.57, 5.725], [3.451, 2.866, 6.981], [9.938, 9.548, 14.132], [1.895, 8.942, 5.889], [3.261, 4.193, 14.444], [9.952, 2.892, 6.853], [6.951, 3.549, 5.355], [3.434, 4.455, 7.263], [9.718, 8.455, 5.737], [8.378, 7.651, 6.272], [1.528, 3.16, 10.766], [9.71, 3.458, 12.564], [3.227, 8.516, 6.744], [9.196, 9.139, 9.997], [2.039, 3.529, 15.278], [10.127, 9.438, 12.464], [3.613, 6.975, 6.416], [4.163, 2.927, 10.869], [9.723, 3.66, 15.154], [6.135, 9.835, 6.346], [8.763, 6.59, 10.428], [0.512, 7.299, 9.182], [0.348, 0.341, 14.611], [0.296, 9.447, 7.944], [5.799, 5.492, 6.72], [2.947, 3.841, 11.316], [1.234, 9.528, 10.385], [2.063, 0.82, 21.758], [5.898, 9.574, 21.279], [7.77, 2.58, 17.744], [0.695, 0.824, 23.231], [9.974, 7.894, 18.952], [9.9, 2.57, 22.858], [2.062, 7.82, 21.757], [9.9, 9.568, 22.861], [2.172, 7.786, 19.582], [2.124, 5.54, 17.52], [10.296, 4.327, 19.042], [7.662, 6.166, 17.745], [5.943, 7.823, 23.237], [6.575, 4.372, 17.947], [8.755, 0.82, 23.287], [3.328, 6.183, 18.978], [3.175, 2.57, 21.474], [9.226, 6.09, 19.068], [2.294, 2.363, 17.691], [6.116, 1.505, 15.779], [0.696, 7.823, 23.232], [8.755, 4.321, 23.285], [4.647, 9.569, 22.862], [7.312, 7.82, 21.763], [4.766, 8.023, 19.475], [0.648, 6.076, 21.274], [0.862, 0.799, 18.203], [8.423, 2.57, 21.475], [4.092, 9.298, 14.999], [7.478, 0.881, 19.64], [6.338, 1.054, 18.02], [2.063, 4.32, 21.758], [3.352, 9.37, 19.059], [8.754, 7.819, 23.288], [5.943, 0.822, 23.236], [8.424, 6.071, 21.474], [4.602, 3.21, 14.471], [3.509, 2.451, 19.222], [8.426, 9.57, 21.475], [5.944, 4.322, 23.237], [4.647, 6.07, 22.863], [3.692, 7.759, 17.293], [10.038, 5.829, 17.019], [4.648, 2.569, 22.864], [6.206, 7.664, 18.156], [7.574, 7.872, 19.638], [0.648, 9.575, 21.275], [5.897, 6.075, 21.28], [2.922, 4.297, 19.698], [0.695, 4.322, 23.23], [3.502, 4.321, 23.285], [10.304, 2.372, 17.52], [8.386, 9.953, 14.352], [9.108, 2.668, 19.317], [5.23, 2.905, 18.316], [7.312, 0.819, 21.764], [2.305, 0.743, 19.71], [7.765, 4.336, 19.646], [7.407, 2.973, 13.98], [3.503, 0.82, 23.286], [4.402, 7.458, 15.466], [0.648, 2.575, 21.272], [3.176, 9.571, 21.471], [9.861, 10.09, 17.451], [9.899, 6.07, 22.86], [7.311, 4.321, 21.763], [5.896, 2.576, 21.279], [0.718, 4.204, 17.002], [6.276, 7.666, 16.028], [3.502, 7.82, 23.284], [8.805, 9.584, 19.108], [3.175, 6.071, 21.473], [8.89, 1.359, 15.824], [4.548, 10.989, 18.576], [0.952, 7.897, 16.956], [6.258, 9.802, 14.558], [5.173, 5.757, 18.247], [10.214, 8.116, 14.813], [10.525, 5.401, 11.445], [8.473, 6.656, 15.565], [2.168, 9.948, 17.461], [7.056, 6.376, 11.991], [9.96, 0.817, 19.66], [3.063, 5.37, 10.766], [5.118, 9.997, 12.347], [3.091, 0.848, 15.598], [2.815, 1.03, 13.049], [0.894, 2.24, 13.468]]}, "run_times": ["melt and quench of 2 cells with the learned potential PET-MAD, 64 runs (160 atoms): 1,929 to 5,325 s each on 4 vCPUs (AMD EPYC, Intel Xeon).", "r²SCAN relaxation, 127 runs (160 atoms): 106 to 887 s each on 16 vCPUs (AMD EPYC, Intel Xeon).", "HSE06 single point, 4 runs (160 atoms): 398 to 723 s each on 16 vCPUs (AMD EPYC, Intel Xeon)."]}